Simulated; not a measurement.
{"material": "amorphous SiO₂/largely crystalline HfO₂ with an oxide layer of 75% Zr and 25% Sc", "family": "dipole layers between amorphous silica and largely crystalline hafnia", "design": {"dopant": "Zr", "codopant": "Sc", "share": 25}, "added_cations_1e14_per_cm2": {"Sc": 1.81, "Zr": 5.44}, "method": "Learned potentials made this structure. NEP89 quenched the two films, and PET-MAD relaxed them, and then, with every mass set to 25 u, melted the middle of the stack at 5000 K, held it at 3200 K for 4.5 ps, cooled it to 1400 K in 9 ps and then to 100 K, and relaxed it. r²SCAN at 500 eV (PAW, Γ point, dipole correction) then relaxed it for up to 12 steps, towards 0.12 eV/Å. Atoms tagged 0 stayed where the potentials put them, and those tagged 2 moved as one body. The undoped stacks' and crystalline oxides' values were calculated beforehand in the DFT code, with the same PAW files. A threshold shift is the vacuum step of a blank, which is the same stack with a layer of HfO₂, less this stack's.", "check_against_measurements": "This method missed its check: for six elements, differences between mean shifts were 0.32 V off, where 0.25 was allowed and predicting no change gives 0.44. That supports a large change's direction, and not its size. The other quantities are unchecked. Measured with Sc alone, in other stacks: −0.05 V for a whole film of its oxide, with fixed charge taken out (Adachi et al., ECS Transactions 11(4), 157, 2007). No measured shift was compared for Zr.", "limits": "There is no silicon channel, gate metal or fixed charge, and the layer was put at the interface by hand. The potentials have no explicit long-range electrostatics. PET-MAD's energies favour large dipoles more than r²SCAN's do, so it probably exaggerates differences between layers. The slab's free faces can set its gap. The melt's height is fixed by an assumed volume for each oxide, which the added thickness mostly repeats.", "note": "This is one small glass. Its step scatters from glass to glass by 0.6 to 1.2 V, depending on the layer, so only the mean of many is a prediction. A state's shares are as the DFT code divides it among the atoms, and another division would give other shares.", "zero_of_the_shifts": "The blank only adds HfO₂ to HfO₂, which should shift nothing, yet its vacuum step lies 0.26 ± 0.05 V from that of the stack with no layer, for an unknown cause. So the zero of these shifts is unsure by about that much, and those from the blank were mostly more negative than the measured ones. This layer's mean shift is negative from the blank and positive from the stack with no layer, so the calculation doesn't show which way it moves a threshold.", "threshold_shift_of_all_cells_V": {"mean": -0.095, "standard_error": 0.066, "cells": 127, "mean_from_the_stack_with_no_layer": 0.167}, "r2SCAN": {"vacuum_step_hafnia_less_silica_eV": -1.271, "slab_gap_eV": 4.317, "highest_filled_state_shares": {"O": 0.95, "Si": 0.0, "Hf": 0.03, "Zr": 0.02, "Sc": 0.01}, "lowest_empty_state_shares": {"O": 0.4, "Si": 0.0, "Hf": 0.41, "Zr": 0.14, "Sc": 0.04}, "threshold_shift_V": -0.322, "largest_force_left_eV_per_angstrom": 0.105, "dopants": {"Sc": {"effective_coordination_number": 3.71, "oxygen_bond_angstrom": 1.979, "share_of_its_oxygens_on_Si": 0.57, "share_of_its_oxygens_on_Hf": 0.14}, "Zr": {"effective_coordination_number": 4.89, "oxygen_bond_angstrom": 2.066, "share_of_its_oxygens_on_Si": 0.26, "share_of_its_oxygens_on_Hf": 0.57}}, "Si_O_Si_bridges": 44, "oxygens_on_one_Si": 8, "O_O_bonds": 0}, "structure_from_the_learned_potentials": {"cell_angstrom": [10.5, 10.5, 29.0], "elements": "O O O Si O Si O Si O O O Si Si O Si O Si O O Si O O O Si Si O O O Si Si O Si O Si O Si O Si O Si O O Si O Si O O O O Si O O O O O O O O O O Si O Si O Si O O O O O Si O O O O O Hf O Hf Hf Hf Hf O O O O Hf O O Hf O O Hf O O Hf O O Hf O O O Hf O O O O Hf O Hf Hf O O O Hf O Hf O Hf O Hf O O Hf O O O O O O O O O O Hf Hf O Hf O Hf O O Hf O O Zr Zr O O O O Zr Zr Zr O O O O O O Sc Sc O Zr O O O", "tags": "00010110010111000001011011011100011010101001101101001010110000110101000111112111221121212222221222112111212122122211121211122221211211212212211211111111111111111111111", "positions_angstrom": [[5.747, 2.725, 7.603], [1.735, 3.892, 5.634], [0.318, 4.396, 7.78], [6.291, 3.05, 9.064], [6.294, 5.914, 7.463], [4.626, 3.459, 11.478], [1.044, 4.198, 10.357], [0.259, 4.372, 6.153], [9.318, 0.576, 5.372], [7.811, 5.421, 12.327], [5.131, 6.697, 5.367], [0.544, 9.046, 12.049], [0.297, 5.186, 9.303], [0.514, 2.241, 11.946], [8.843, 1.992, 6.032], [10.344, 5.91, 5.75], [7.461, 5.685, 8.565], [9.013, 8.357, 6.012], [1.593, 8.544, 7.736], [6.488, 8.797, 11.22], [6.5, 4.325, 5.412], [5.742, 8.924, 9.727], [5.759, 2.792, 19.943], [5.953, 2.95, 6.014], [1.569, 8.03, 9.292], [5.407, 8.155, 12.198], [3.918, 0.04, 8.599], [9.478, 5.758, 10.201], [10.264, 7.952, 14.704], [4.333, 8.954, 8.949], [9.634, 3.344, 5.543], [9.035, 6.769, 6.214], [1.346, 0.962, 8.405], [1.499, 3.484, 11.738], [5.733, 2.36, 12.083], [6.416, 5.857, 5.833], [0.555, 8.61, 10.429], [2.049, 9.017, 6.254], [6.796, 1.709, 9.8], [10.226, 0.905, 8.436], [6.97, 6.308, 9.936], [4.352, 7.884, 7.706], [3.193, 3.701, 6.362], [1.289, 6.453, 9.128], [8.149, 6.367, 11.075], [0.735, 9.336, 5.396], [3.106, 8.31, 9.909], [4.807, 4.781, 12.391], [9.304, 1.963, 7.602], [6.9, 1.408, 11.393], [8.743, 6.346, 7.787], [9.842, 10.011, 7.709], [1.425, 4.35, 13.143], [4.4, 3.028, 5.449], [7.945, 7.999, 11.331], [3.531, 5.275, 6.843], [5.06, 3.672, 9.932], [3.063, 3.009, 11.585], [7.236, 1.981, 5.697], [2.794, 10.474, 6.361], [9.833, 9.723, 6.109], [7.792, 6.409, 5.259], [9.817, 1.26, 11.532], [8.364, 1.851, 11.935], [3.943, 6.858, 6.469], [9.773, 1.006, 9.949], [7.516, 4.09, 8.882], [9.188, 4.328, 16.341], [2.828, 7.73, 5.656], [3.059, 2.506, 7.484], [2.815, 0.906, 7.714], [6.753, 10.342, 11.666], [2.262, 5.557, 19.76], [4.679, 3.568, 14.589], [0.516, 8.183, 18.118], [10.24, 6.324, 15.069], [0.538, 5.622, 23.311], [2.114, 4.335, 15.957], [9.367, 4.02, 18.448], [0.584, 1.416, 19.551], [2.289, 8.286, 22.206], [7.537, 5.623, 23.311], [2.722, 1.174, 15.528], [3.22, 6.726, 13.823], [7.538, 6.875, 21.727], [4.028, 0.027, 18.031], [9.287, 8.286, 22.209], [2.326, 2.823, 19.993], [7.535, 4.151, 21.923], [5.784, 3.035, 22.213], [0.536, 9.401, 21.923], [9.286, 4.475, 23.738], [7.538, 0.37, 23.317], [7.535, 1.624, 21.735], [9.433, 0.193, 19.432], [0.537, 0.37, 23.317], [5.792, 9.723, 23.738], [2.287, 4.473, 23.74], [2.218, 4.185, 18.236], [7.968, 2.457, 18.078], [7.54, 9.404, 21.92], [5.861, 8.088, 20.02], [7.614, 6.668, 19.63], [9.348, 2.694, 20.117], [5.782, 1.667, 23.689], [7.752, 7.725, 17.828], [2.285, 6.915, 23.678], [0.451, 6.749, 19.599], [5.787, 6.918, 23.681], [4.036, 5.622, 23.309], [5.721, 4.106, 18.384], [4.034, 4.149, 21.921], [9.285, 9.722, 23.741], [9.289, 1.665, 23.689], [8.328, 6.293, 16.276], [9.239, 7.98, 20.087], [5.654, 9.361, 18.487], [2.284, 1.663, 23.692], [2.304, 9.275, 18.466], [5.784, 4.477, 23.735], [3.992, 1.446, 19.59], [0.561, 2.813, 18.078], [2.273, 0.237, 19.884], [2.285, 3.032, 22.216], [0.537, 6.874, 21.726], [4.037, 6.875, 21.726], [2.29, 9.72, 23.736], [5.738, 0.286, 19.896], [9.289, 6.916, 23.683], [6.897, 5.893, 15.08], [2.262, 8.044, 20.083], [0.537, 1.622, 21.734], [7.553, 5.208, 18.04], [3.896, 2.699, 17.923], [9.285, 3.035, 22.215], [4.025, 6.609, 19.6], [4.034, 1.624, 21.734], [5.79, 8.286, 22.207], [9.276, 5.458, 19.898], [4.039, 0.37, 23.316], [4.042, 9.402, 21.922], [0.779, 9.127, 15.195], [7.659, 1.224, 19.619], [0.537, 4.15, 21.924], [2.074, 9.255, 12.452], [9.248, 9.427, 17.656], [6.566, 4.498, 13.701], [3.993, 8.031, 18.128], [10.317, 7.959, 13.06], [10.114, 10.36, 12.261], [8.942, 8.242, 15.679], [4.47, 2.085, 15.928], [0.838, 0.62, 15.67], [0.342, 4.221, 15.1], [6.026, 0.88, 15.678], [7.369, 10.297, 18.059], [0.472, 5.352, 18.05], [7.656, 3.035, 14.347], [0.935, 0.168, 17.691], [4.06, 5.214, 18.037], [3.24, 4.872, 14.086], [3.503, 7.92, 12.385], [0.064, 2.306, 14.909], [7.668, 1.942, 16.01], [9.201, 0.448, 16.308], [5.809, 5.596, 19.856], [6.131, 3.256, 16.649]]}, "structure_after_r2SCAN": {"cell_angstrom": [10.5, 10.5, 29.0], "elements": "O O O Si O Si O Si O O O Si Si O Si O Si O O Si O O O Si Si O O O Si Si O Si O Si O Si O Si O Si O O Si O Si O O O O Si O O O O O O O O O O Si O Si O Si O O O O O Si O O O O O Hf O Hf Hf Hf Hf O O O O Hf O O Hf O O Hf O O Hf O O Hf O O O Hf O O O O Hf O Hf Hf O O O Hf O Hf O Hf O Hf O O Hf O O O O O O O O O O Hf Hf O Hf O Hf O O Hf O O Zr Zr O O O O Zr Zr Zr O O O O O O Sc Sc O Zr O O O", "tags": "00010110010111000001011011011100011010101001101101001010110000110101000111112111221121212222221222112111212122122211121211122221211211212212211211111111111111111111111", "positions_angstrom": [[5.747, 2.725, 7.603], [1.735, 3.892, 5.634], [0.318, 4.396, 7.78], [6.316, 3.038, 9.046], [6.294, 5.914, 7.463], [4.713, 3.48, 11.442], [1.133, 4.188, 10.299], [0.259, 4.372, 6.153], [9.318, 0.576, 5.372], [7.927, 5.479, 12.275], [5.131, 6.697, 5.367], [0.666, 9.093, 11.944], [0.358, 5.192, 9.284], [0.636, 2.224, 11.864], [8.843, 1.992, 6.032], [10.344, 5.91, 5.75], [7.461, 5.685, 8.565], [9.013, 8.357, 6.012], [1.593, 8.544, 7.736], [6.572, 8.837, 11.17], [6.5, 4.325, 5.412], [5.792, 8.963, 9.69], [6.087, 2.886, 19.621], [5.953, 2.95, 6.014], [1.631, 8.021, 9.27], [5.513, 8.193, 12.162], [3.918, 0.04, 8.599], [9.556, 5.784, 10.167], [10.526, 7.928, 14.511], [4.367, 8.964, 8.937], [9.634, 3.344, 5.543], [9.035, 6.769, 6.214], [1.346, 0.962, 8.405], [1.612, 3.475, 11.665], [5.859, 2.419, 12.044], [6.416, 5.857, 5.833], [0.606, 8.67, 10.344], [2.049, 9.017, 6.254], [6.856, 1.705, 9.764], [10.226, 0.905, 8.436], [7.017, 6.326, 9.936], [4.352, 7.884, 7.706], [3.193, 3.701, 6.362], [1.368, 6.446, 9.122], [8.241, 6.422, 11.026], [0.735, 9.336, 5.396], [3.161, 8.299, 9.897], [4.905, 4.832, 12.292], [9.304, 1.963, 7.602], [6.999, 1.433, 11.356], [8.743, 6.346, 7.787], [9.842, 10.011, 7.709], [1.578, 4.39, 13.024], [4.4, 3.028, 5.449], [8.04, 8.059, 11.244], [3.531, 5.275, 6.843], [5.086, 3.666, 9.887], [3.17, 2.98, 11.548], [7.236, 1.981, 5.697], [2.794, 10.474, 6.361], [9.833, 9.723, 6.109], [7.792, 6.409, 5.259], [9.906, 1.264, 11.516], [8.462, 1.874, 11.892], [3.943, 6.858, 6.469], [9.795, 0.965, 9.949], [7.516, 4.09, 8.882], [9.396, 4.365, 16.098], [2.828, 7.73, 5.656], [3.059, 2.506, 7.484], [2.815, 0.906, 7.714], [6.832, 10.375, 11.633], [2.571, 5.666, 19.45], [4.876, 3.589, 14.464], [0.853, 8.273, 17.814], [10.502, 6.32, 14.89], [0.87, 5.735, 22.986], [2.389, 4.373, 15.753], [9.667, 4.092, 18.182], [0.919, 1.499, 19.229], [2.621, 8.399, 21.881], [7.868, 5.736, 22.986], [3.008, 1.162, 15.174], [3.311, 6.784, 13.759], [7.87, 6.988, 21.402], [4.37, 0.163, 17.666], [9.619, 8.399, 21.884], [2.638, 2.918, 19.688], [7.867, 4.264, 21.598], [6.116, 3.148, 21.888], [0.868, 9.514, 21.598], [9.617, 4.588, 23.413], [7.87, 0.483, 22.992], [7.867, 1.737, 21.41], [9.782, 0.276, 19.123], [0.869, 0.482, 22.992], [6.124, 9.836, 23.413], [2.619, 4.586, 23.416], [2.529, 4.274, 17.954], [8.355, 2.479, 17.773], [7.872, 9.517, 21.595], [6.177, 8.19, 19.692], [7.905, 6.744, 19.34], [9.677, 2.777, 19.815], [6.114, 1.78, 23.364], [8.032, 7.785, 17.546], [2.617, 7.028, 23.354], [0.765, 6.839, 19.282], [6.119, 7.031, 23.356], [4.368, 5.735, 22.984], [5.998, 4.201, 18.078], [4.365, 4.262, 21.596], [9.617, 9.834, 23.416], [9.62, 1.778, 23.364], [8.555, 6.326, 16.034], [9.548, 8.089, 19.745], [5.977, 9.462, 18.15], [2.616, 1.776, 23.367], [2.638, 9.372, 18.123], [6.116, 4.59, 23.41], [4.318, 1.533, 19.286], [0.868, 2.908, 17.768], [2.615, 0.325, 19.551], [2.617, 3.145, 21.891], [0.868, 6.987, 21.401], [4.369, 6.988, 21.4], [2.621, 9.833, 23.411], [6.052, 0.371, 19.575], [9.621, 7.029, 23.358], [7.042, 5.905, 14.962], [2.602, 8.154, 19.749], [0.869, 1.735, 21.409], [7.834, 5.258, 17.791], [4.167, 2.795, 17.644], [9.617, 3.148, 21.89], [4.336, 6.724, 19.273], [4.366, 1.736, 21.409], [6.122, 8.399, 21.882], [9.584, 5.558, 19.607], [4.371, 0.483, 22.991], [4.373, 9.515, 21.597], [1.059, 9.085, 14.991], [8.0, 1.29, 19.319], [0.869, 4.262, 21.599], [2.19, 9.362, 12.327], [9.556, 9.454, 17.393], [6.711, 4.487, 13.613], [4.318, 8.141, 17.794], [10.506, 7.918, 12.873], [10.215, 10.376, 12.269], [9.185, 8.252, 15.417], [4.746, 2.015, 15.726], [1.118, 0.619, 15.336], [0.575, 4.232, 14.969], [6.325, 0.85, 15.398], [7.707, 10.373, 17.775], [0.756, 5.436, 17.743], [7.921, 3.086, 14.149], [1.284, 0.275, 17.361], [4.36, 5.324, 17.719], [3.427, 4.915, 13.962], [3.61, 8.003, 12.368], [0.308, 2.327, 14.681], [7.966, 1.922, 15.754], [9.513, 0.427, 16.017], [6.094, 5.686, 19.564], [6.43, 3.199, 16.428]]}, "run_times": ["melt and quench of 2 cells with the learned potential PET-MAD, 64 runs (167 atoms): 2,352 to 5,204 s each on 4 vCPUs (AMD EPYC, Intel Xeon).", "r²SCAN relaxation, 128 runs (167 atoms): 99 to 1,208 s each on 16 vCPUs (AMD EPYC, Intel Xeon).", "HSE06 single point, 4 runs (167 atoms): 460 to 646 s each on 16 vCPUs (AMD EPYC)."]}